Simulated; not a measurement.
{"formula": "Fe4Ni5Pt4", "space_group": "I4/m", "property": "relaxed structure and formation energy", "method": {"name": "r²SCAN", "program": "dft", "known_error": "On magnetic metals in our tests, it missed measured formation enthalpies by 0.08 eV per atom and volumes by 2% on average. Its competing phases and elements may have used any of our builds. Put on one zero, their energies agreed within 0.13 meV per atom in nine of ten, but about one magnetic run in fifty ended in another state."}, "notes": ["A learned potential took the relaxation's first steps, and DFT finished it. No distortion of lower symmetry was looked for, except any that an order of spins or orbitals brings, so the crystal may be unstable against one.", "The values with spin–orbit coupling rest on a further run, with no atom moved and the spins started along c. All the others leave it out.", "The hull is built from a list of measured and predicted phases of these elements, in the same method. Most of those were relaxed by a learned potential and then loosely by DFT, which in a few left the potential's cell as it was.", "In our tests the cohesive energies of 22 transition metals missed by 0.4 eV per atom on average, and a compound carries its elements' errors in proportion.", "The states at the Fermi level are averaged over about 0.1 eV.", "A label such as Ni1 counts that element's sites, in the structure's order.", "The formation energy is relative to ferromagnetic bcc Fe, ferromagnetic fcc Ni and fcc Pt.", "Our list of phases has no other structure of this formula, so none was compared.", "r²SCAN puts the magnetic metals Cr, Fe and Co too low in energy beside many of their compounds, so one that has been made can seem unstable, most of all where that element is among its competing phases. In our tests, the formation energies of CoSb, Co₂P, Zr₂Co, HfCo₂, FeGe, FeSi and Cr₃Si lay about 0.1 to 0.2 eV per atom above measured ones, but those of Pt's alloys with Cr or Fe (CrPt₃, FePt, FePt₃ and Fe₃Pt) lay about as far below.", "r²SCAN can give a metal moments that are too large, or that the real one lacks, and can choose the wrong order."], "structure": {"cell": {"a": 9.427, "c": 3.713}, "sites": [["Fe", "8h", 0.139, 0.2217, 0], ["Ni", "2a", 0, 0, 0], ["Ni", "8h", 0.319, 0.4555, 0], ["Pt", "8h", 0.0909, 0.6273, 0]], "relaxed_in": "r²SCAN", "before_relaxation": {"source": "a calculated one from the Alexandria database", "space_group": "I4/m", "cell": {"a": 9.513, "c": 3.715}, "sites": [["Fe", "8h", 0.1418, 0.2221, 0], ["Ni", "2a", 0, 0, 0], ["Ni", "8h", 0.319, 0.4581, 0], ["Pt", "8h", 0.0884, 0.6276, 0]]}}, "values": {"formation_energy_eV_per_atom": -0.205, "energy_above_hull_meV_per_atom": 60, "cohesive_energy_eV_per_atom": 5.18, "band_gap_eV": 0.0, "states_at_fermi_level_per_eV_per_atom": 0.48, "unenhanced_sommerfeld_coefficient_mJ_per_K2_per_mol_of_atoms": 1.13, "density_g_per_cm3": 13.06, "volume_Å3_per_atom": 12.69, "magnetic_order": "ferromagnetic", "kind_of_order_is_decided_in_this_method": true, "net_moment_μB_per_formula_unit": 17.91, "formation_energy_with_spin_orbit_eV_per_atom": -0.197, "band_gap_with_spin_orbit_eV": 0.0, "states_at_fermi_level_with_spin_orbit_per_eV_per_atom": 0.51, "dimensions_of_bonding": 3, "is_polar": false, "nearest_neighbours_Å": {"Fe–Ni": 2.47, "Ni–Ni": 2.49, "Fe–Pt": 2.52}, "neighbours": {"Fe": "6 Ni at 2.47 to 2.78 Å, 4 Pt (1 at 2.52, 2 at 2.57 and 1 at 2.59 Å) and 2 Fe at 2.85 Å [cuboctahedron]", "Ni1": "4 Fe at 2.47 Å and 8 Ni at 2.56 Å [cuboctahedron]", "Ni2": "4 Ni (2 at 2.49 and 2 at 2.56 Å), 5 Fe (2 at 2.53, 2 at 2.57 and 1 at 2.78 Å) and 3 Pt (2 at 2.63 and 1 at 2.69 Å) [cuboctahedron]", "Pt": "4 Fe (1 at 2.52, 2 at 2.57 and 1 at 2.59 Å), 3 Ni (2 at 2.63 and 1 at 2.69 Å) and 5 Pt (4 at 2.79 and 1 at 2.95 Å) [cuboctahedron]"}, "lowest_mixture_of_other_formulas": [{"formula": "FeNi2Pt", "space_group": "P4/mmm", "share_of_atoms": 0.769, "formation_energy_eV_per_atom": -0.242, "structure_is_from": "Alexandria"}, {"formula": "FePt", "space_group": "P4/mmm", "share_of_atoms": 0.231, "formation_energy_eV_per_atom": -0.341, "structure_is_from": "the Materials Project"}], "energy_above_that_mixture_meV_per_atom": 60}, "run_times": {"relaxation_and_ground_state": ["The learned potential PET-OMat, first guess at the structure, which DFT may not use (13 atoms): 9 s on 4 vCPUs (AMD EPYC).", "r²SCAN single point, 2 runs (13 atoms): 10 s (324 k-points, light settings) and 24 s (81 k-points, spin-polarised) on 4 vCPUs.", "r²SCAN single point, 15 runs (spin-polarised): from 7 s (13 atoms, 324 k-points, light settings) to 3.4 min (52 atoms, 192 k-points, light settings) on 16 vCPUs, summing to 12 min.", "r²SCAN relaxation, 2 runs (spin-polarised, 5 steps): 16 s (13 atoms, 320 k-points) and 35 s (26 atoms, 144 k-points) on 16 vCPUs (AMD EPYC).", "r²SCAN single point with band energies (13 atoms, 648 k-points, bands at 195 k-points, spin-polarised): 64 s on 16 vCPUs (Intel Xeon).", "r²SCAN single point with density of states (13 atoms, 135 k-points, 1,080-point k-mesh for the density of states, spin-polarised): 48 s on 16 vCPUs (Intel Xeon).", "r²SCAN+SOC single point with density of states (13 atoms, 135 k-points, 1,080-point k-mesh for the density of states): 40 s on 16 vCPUs (AMD EPYC).", "Together these used 4.0 vCPU-hours."]}}